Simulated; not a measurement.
{"formula": "RuRhPt2", "space_group": "Cm", "property": "orbital make-up of the electronic states", "method": {"name": "r²SCAN, with Löwdin's projections of the states", "program": "our DFT code", "known_error": "In our tests on 61 crystals, our DFT code and VASP agreed within 0.05 eV on a centre and 1 point on a share nine times in ten, but another choice of orbitals often changes a share by 10 to 60% of itself, and typically moves a centre by 0.1 eV, or by 0.3 for an early metal's d and 0.7 for a metal's p."}, "notes": ["Our DFT code projects the states on free atoms' orbitals, made orthogonal by Löwdin's method, and our own script averages over energy, so counts and shares are approximate.", "A shell's centre is the mean energy of the middle 80% of its filled states, over all its element's atoms, and its marks are the means around their 10% and 90% points. Its count includes its share of the bonds, so a formally empty shell has one too.", "Energies are from the Fermi level, and states are counted down to −12 eV. A shell may have gaps between its marks, so its centre is a mean and needn't be a level. Weight in a distant band can pull a mark far out, and the centre too.", "Densities of states are of both spins, and are converged to about 5%, except beside narrow peaks and in dips. Those at the Fermi level are averaged over about 0.1 eV, so beside a steep edge they take in its tail.", "The rest of the states lies in shells that aren't named, such as most elements' outer s, or in no orbital, as between the atoms. Most metals' empty p shells aren't projected on, so their neighbours' counts and shares take in part of that weight.", "These states are calculated without spin–orbit coupling, which would split Pt 5d."], "values": {"filled_shells": {"Ru 4d": {"electrons_per_atom": 7.2, "centre_eV": -3.0, "lower_mark_eV": -6.0, "upper_mark_eV": -0.6}, "Rh 4d": {"electrons_per_atom": 8.2, "centre_eV": -3.05, "lower_mark_eV": -5.9, "upper_mark_eV": -0.7}, "Pt 5d": {"electrons_per_atom": 8.8, "centre_eV": -3.96, "lower_mark_eV": -6.3, "upper_mark_eV": -1.1}}, "states_at_the_fermi_level_per_eV_per_atom": 1.03, "mean_states_per_eV_per_atom_in_ranges_from_the_fermi_level": {"−1.5 to 0 eV": 1.11, "−0.3 to 0 eV": 1.01, "0 to 0.3 eV": 1.27, "0 to 1.5 eV": 0.96}, "shares_at_the_fermi_level_percent": {"Pt 5d": 38, "Ru 4d": 30, "Rh 4d": 27, "the rest": 5}, "states_at_the_fermi_level_per_eV_per_atom_of_its_element": {"Ru 4d": 1.25, "Rh 4d": 1.13, "Pt 5d": 0.78}}, "structure": {"cell": {"a": 9.065, "b": 2.725, "c": 4.741, "beta": 99.83}, "sites": [["Ru", "2a", 0, 0, 0], ["Rh", "2a", 0.2579, 0, 0.7654], ["Pt", "2a", 0.5047, 0, 0.5087], ["Pt", "2a", 0.7494, 0, 0.2499]], "relaxed_in": "r²SCAN", "starting_structure": "a calculated one from the Alexandria database"}, "ground_state": {"method": "r²SCAN", "program": "our DFT code", "energy_above_hull_meV_per_atom": 28, "magnetic_order": "none"}, "notes_on_the_results": {"notes": ["Within 1.5 eV of the Fermi level the density of states, per eV and atom and averaged over about 0.1 eV, is highest (1.58) at +0.40 eV. Within 1.5 eV of the Fermi level it is lowest (0.27) at the upper end of that range."]}, "run_times": {"this_property": ["Our DFT code, r²SCAN single point with density of states (4 atoms, 1,568 k-points, 8,750-point k-mesh for the density of states): 80 s on 16 vCPUs (Intel Xeon)."]}}